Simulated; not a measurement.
{"formula": "GeS2", "space_group": "Fdd2", "property": "relaxed structure and ground state", "method": {"name": "r²SCAN", "program": "ABINIT 10.8.3", "in_general": "The crystal is relaxed with density functional theory in ABINIT, a plane-wave PAW code, using r²SCAN, a meta-GGA functional, with spin. DFT starts from a learned potential's guess (PET-MAD or PET-OMat) where that lies near the starting structure, and from the starting structure too where the guess goes far. A few collinear magnetic orders are tried wherever a moment survives, and the relaxation keeps the starting symmetry unless such an order lowers it. All this is at 0 K, for perfectly ordered crystals, without zero-point energy, spin–orbit coupling, a Hubbard U or long-range dispersion forces. ABINIT's PAW files are the JTH set, which was made with PBE."}, "structure": {"cell": {"a": 11.692, "b": 22.731, "c": 7.28}, "sites": [["Ge", "8a", 0, 0, 0], ["Ge", "16b", 0.1215, 0.1127, 0.2566], ["S", "16b", 0.0477, 0.4263, 0.3114], ["S", "16b", 0.0652, 0.3714, 0.7949], ["S", "16b", 0.0912, 0.2723, 0.4063]], "relaxed_in": "r²SCAN", "starting_structure": "a calculated one from the Materials Project", "before_relaxation": {"space_group": "Fdd2", "cell": {"a": 11.668, "b": 22.674, "c": 7.262}, "sites": [["Ge", "8a", 0, 0, 0], ["Ge", "16b", 0.1211, 0.1128, 0.2565], ["S", "16b", 0.0483, 0.4265, 0.3112], ["S", "16b", 0.0655, 0.3714, 0.795], ["S", "16b", 0.0912, 0.2724, 0.4061]]}}, "values": {"volume_Å3_per_atom": 26.87, "density_g_per_cm3": 2.82, "formation_energy_eV_per_atom": -0.39, "band_gap_eV": 2.73, "least_direct_gap_eV": 2.83, "magnetic_order": "none"}, "notes_on_the_results": {"notes": ["Relaxed GeS₂: space group Fdd2, 18 atoms in the primitive cell, 26.87 Å³ per atom, 2.82 g/cm³", "Neighbours: Ge1 has 4 S at 2.24 Å [GeS₄ tetrahedron, angles 104 to 119°]. Ge2 has 4 S (1 at 2.22, 2 at 2.23 and 1 at 2.24 Å) [GeS₄ tetrahedron, angles 101 to 114°]. S1 has 2 Ge at 2.24 Å (101° apart). S2 has 2 Ge at 2.23 Å (103° apart). S3 has 2 Ge at 2.22 and 2.24 Å (102° apart). The shortest Ge–Ge distance is 3.46 Å.", "Formation energy: −0.390 eV per atom, from Ge (space group Fd-3m) and orthorhombic S₈ (space group Fddd).", "Magnetism: no moments survive from a start with parallel spins.", "Band gap (r²SCAN): 2.73 eV, indirect, from a point near k = (1, 1, 0.22) to a point near k = (0, 0.44, 0.13). The least direct gap is 2.83 eV, at a point near k = (0.09, 0.47, 0.14). Here k is in the reciprocal axes of the conventional cell."]}, "run_times": {"this_calculation": ["The learned potential PET-MAD, first guess at the structure, which DFT may not use (18 atoms): 12 s on 4 vCPUs (AMD EPYC).", "ABINIT, r²SCAN single point, 2 runs (18 atoms): 9.3 min (15 k-points, spin-polarised, light settings) and 12 min (48 k-points) on 16 vCPUs (AMD EPYC).", "The learned potential PET-OMat, finite-difference Hessian to precondition DFT's relaxation (18 atoms): 8 s on 4 vCPUs (AMD EPYC).", "ABINIT, r²SCAN relaxation (18 atoms, 15 k-points, 3 steps): 21 min on 16 vCPUs (AMD EPYC).", "ABINIT, r²SCAN single point with band energies (18 atoms, 20 k-points, bands at 247 k-points): 46 min on 16 vCPUs (AMD EPYC).", "Together these used 23 vCPU-hours."]}}